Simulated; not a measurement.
{"what": "Decomposition of (CH3)3CNH2 in the gas", "formula": "C4H11N", "about": "The first step by which one uncharged molecule falls into two, in the gas, which competes with atomic layer deposition. Routes of several steps, chains of radicals, reactions between molecules and those on surfaces weren't searched, and any of them can be far faster. The molecule is a precursor, a co-reactant or a possible by-product of a cycle that deposits a conductor, and may never have been made. Formulas show which atoms are joined, and no multiple bonds.", "method": {"program": "The DFT code, in Gaussian basis sets, with all electrons and scalar relativity (X2C), but for the values that are marked as in plane waves.", "search": "The learned potential OrbMol-v2 searched each species' shapes, conformers and spins. It also ranked the breaking of every bond outside a ring, and the usual eliminations, in which an atom or group moves through a ring of up to six to another that then leaves. It sought the saddles of up to six with low products. DFT followed the loss of each ligand from a metal, and what the potential found likeliest of the rest. Retro-ene steps, those that break two bonds of a ring, and most within one alkyl group weren't searched.", "structures": "The lowest few forms of each low spin, and the saddles, were relaxed in PBE0-D3(BJ), which also gave the harmonic vibrations. That used x2c-TZVPPall on C and H, and the energies' basis on other atoms.", "energies": "Single points on those structures, each with a search for lower electronic states, in x2c-TZVPPall (quadruple zeta from K on) with added diffuse functions, and with no counterpoise correction. Open shells are unrestricted, and so is a singlet where that lowers it. Each species has the spin that is lowest in ωB97M-V, which is the main method, and a saddle has the molecule's. ωB97M(2) is a double hybrid, which can fail badly for a partly filled d shell.", "CCSD(T)": "On restricted Hartree–Fock orbitals, in x2c-TZVPPall, plus MP2's change on going to x2c-QZVPPall with added diffuse functions. Hf to Hg instead have cc-pwCVTZ-PP and cc-pwCVQZ-PP, with core potentials. The valence is correlated, with any shells just under it. It isn't extrapolated to a complete basis.", "plane_waves": "Four functionals that are used on metals' surfaces are shown for comparison, and enter no rate. They are PAW single points on the same structures and spins, with 10 Å or more between periodic images, and cutoffs centred on 510 or 570 eV. RPBE has no dispersion, and optB88-vdW is close kin to rev-vdW-DF2, so their agreement shows little.", "thermal_terms": "An ideal gas of rigid rotors with unscaled harmonic vibrations, in one conformer. The entropy of modes under about 100 cm⁻¹ is damped by Grimme's formula. All the methods share these terms, and the spin–orbit shift.", "charges_and_bond_orders": "Intrinsic charges come from the DFT code's own form of intrinsic atomic orbitals, and bond orders are Wiberg–Mayer indices in similar orbitals.", "rates": "A channel with a saddle has transition-state theory's rate, with no tunnelling. One without is a rough ceiling, as no path was calculated: the equilibrium constant, times the rate at which its products would rejoin at every collision of hard spheres 5 Å across. That ceiling and kT/h cap every channel. A barrier to rejoining, a change of spin or the need to line up can make the real rate lower by powers of ten. Each is then slowed to 100 Pa of N2 by Lindemann and Hinshelwood's formula, with strong collisions and harmonic states. They're forward rates alone, and an error of 10 kJ/mol changes one 8-fold at 300 °C. The shared entropies' error can be tenfold too, and isn't in the spread."}, "check_against_measurements": "On 36 measured main-group bond enthalpies (nearly all to H, halogens or alkyls, and none of them to Ga or In), ωB97M-V is off by a mean of 10 kJ/mol (3.1%), and passes the marks that were set beforehand. A check on 9 measured activation energies (of β-hydride elimination from alkyls of B, Al and Ga, and of the decay of SiH4, Si2H6 and GeH4) missed its marks, as only 5 gave a saddle in PBE0. With ωB97M-V added for such saddles, 9 of the same cases give one, and ωB97M-V is off by a mean of 10 kJ/mol (6.3%), and most on Si2H6, whose saddle lies under its products. Its changes between like molecules are 83% off, and too few are clear for a verdict. Against 5 measured rates of silanes' and aluminium alkyls' eliminations at high pressure, the rates were off by a mean factor of 18.1 in ωB97M-V, 19.8 in PBE0-D3(BJ) and 86.0 in r²SCAN-D4. As free-energy barriers, in ωB97M-V, 8 differences between them of over 0.2 eV (0.68 on average) were 29% off, and 100% had the right sign. So ωB97M-V missed our pass mark (tenfold, with differences under 50% off and 85% right in sign). No transition metal's rate was checked, nor the slowing at low pressure.", "searched": {"starts_of_the_molecule": 24, "channels_ranked_by_the_learned_potential": 5, "saddles_sought": 1, "saddles_that_it_found": 1}, "channels": [{"reaction": "(CH3)3CNH2 → CH3C(CH3)NH2 + CH3", "how": "a covalent bond breaks", "products_less_the_molecule": {"enthalpy_at_298_K_kJ_per_mol": {"ωB97M-V": 341.6, "PBE0-D3(BJ)": 323.3, "r²SCAN-D4": 301.3, "ωB97M(2)": 349.3, "CCSD(T)": 343.9}, "agreement": "They agree on its sign, and span 48 kJ/mol, or 14% of ωB97M-V's.", "the_same_in_plane_waves": {"rev-vdW-DF2": 323.4, "r²SCAN+rVV10": 303.7, "optB88-vdW": 316.9, "RPBE": 281.0}, "PBE0-D3(BJ)_entropy_at_298_K_and_1_bar_J_per_mol_K": 180}, "ceiling_on_the_forward_rate_at_300_°C": {"log10_per_s_in_100_Pa_of_N2": {"ωB97M-V": -11.6, "PBE0-D3(BJ)": -10.0, "r²SCAN-D4": -8.0, "ωB97M(2)": -12.3, "CCSD(T)": -11.8}, "in_ωB97M-V": {"at_high_pressure": {"log10_per_s": -11.6, "Arrhenius_energy_kJ_per_mol": 341, "log10_of_the_prefactor_per_s": 19.5}, "log10_of_the_share_of_10_Pa_of_this_reactant_that_this_step_alone_would_split_at_equilibrium": -8.8}}}, {"reaction": "(CH3)3CNH2 → CH3C(CH3)CH3 + NH2", "how": "a covalent bond breaks", "products_less_the_molecule": {"enthalpy_at_298_K_kJ_per_mol": {"ωB97M-V": 356.2, "PBE0-D3(BJ)": 337.3, "r²SCAN-D4": 316.9, "ωB97M(2)": 364.3, "CCSD(T)": 356.5}, "agreement": "They agree on its sign, and span 47 kJ/mol, or 13% of ωB97M-V's.", "the_same_in_plane_waves": {"rev-vdW-DF2": 346.3, "r²SCAN+rVV10": 320.0, "optB88-vdW": 336.9, "RPBE": 296.3}, "PBE0-D3(BJ)_entropy_at_298_K_and_1_bar_J_per_mol_K": 184}, "ceiling_on_the_forward_rate_at_300_°C": {"log10_per_s_in_100_Pa_of_N2": {"ωB97M-V": -12.9, "PBE0-D3(BJ)": -11.2, "r²SCAN-D4": -9.3, "ωB97M(2)": -13.6, "CCSD(T)": -12.9}, "in_ωB97M-V": {"at_high_pressure": {"log10_per_s": -12.9, "Arrhenius_energy_kJ_per_mol": 354, "log10_of_the_prefactor_per_s": 19.3}, "log10_of_the_share_of_10_Pa_of_this_reactant_that_this_step_alone_would_split_at_equilibrium": -9.4}}}, {"reaction": "(CH3)3CNH2 → CH3C(CH2)CH3 + NH3", "how": "H moves from C to N through a ring of 4 atoms, and the bond between that N and C breaks", "products_less_the_molecule": {"enthalpy_at_298_K_kJ_per_mol": {"ωB97M-V": 60.8, "PBE0-D3(BJ)": 66.5, "r²SCAN-D4": 60.3, "ωB97M(2)": 63.2, "CCSD(T)": 59.6}, "agreement": "They agree on its sign, and span 7 kJ/mol, or 11% of ωB97M-V's.", "the_same_in_plane_waves": {"rev-vdW-DF2": 56.5, "r²SCAN+rVV10": 64.1, "optB88-vdW": 53.7, "RPBE": 22.8}, "PBE0-D3(BJ)_entropy_at_298_K_and_1_bar_J_per_mol_K": 158}, "saddle": {"notes": "It's the lowest of 16 tries with the learned potential, refined in PBE0-D3(BJ). Only the potential's own saddle, which lies close by, was followed downhill to both sides.", "over_the_molecule": {"enthalpy_at_298_K_kJ_per_mol": {"ωB97M-V": 286.3, "PBE0-D3(BJ)": 279.8, "r²SCAN-D4": 276.9, "ωB97M(2)": 291.2, "CCSD(T)": 291.7}, "agreement": "They agree on its sign, and span 15 kJ/mol, or 5% of ωB97M-V's.", "the_same_in_plane_waves": {"rev-vdW-DF2": 261.6, "r²SCAN+rVV10": 276.5, "optB88-vdW": 267.4, "RPBE": 261.6}, "PBE0-D3(BJ)_entropy_at_298_K_and_1_bar_J_per_mol_K": 7}, "in_PBE0-D3(BJ)": {"imaginary_wavenumber_cm⁻¹": 1029, "breaking": [{"bond": "C–H", "length_Å": 1.738, "PBE0_order": 0.27}, {"bond": "C–N", "length_Å": 1.617, "PBE0_order": 0.77}], "forming": [{"bond": "N–H", "length_Å": 1.121, "PBE0_order": 0.59}], "atoms_Å": "C 0.000 0.000 0.000; H 0.316 -0.046 -1.045; H -0.276 -1.006 0.332; H 0.860 0.324 0.586; C -1.117 1.010 0.176; C -0.926 2.323 -0.498; H -1.085 3.183 0.152; H 0.009 2.408 -1.049; H -2.273 1.468 -1.188; C -1.607 1.079 1.609; H -2.430 1.791 1.699; H -0.793 1.437 2.239; H -1.932 0.108 1.995; N -2.366 0.465 -0.695; H -2.148 -0.324 -1.300; H -3.223 0.278 -0.178"}}, "forward_rate_at_300_°C": {"log10_per_s_in_100_Pa_of_N2": {"ωB97M-V": -12.8, "PBE0-D3(BJ)": -12.2, "r²SCAN-D4": -11.9, "ωB97M(2)": -13.2, "CCSD(T)": -13.3}, "in_ωB97M-V": {"at_high_pressure": {"log10_per_s": -12.8, "Arrhenius_energy_kJ_per_mol": 289, "log10_of_the_prefactor_per_s": 13.6}, "log10_of_the_share_of_10_Pa_of_this_reactant_that_this_step_alone_would_split_at_equilibrium": 0.0}}}], "these_channels_together": {"conditions": "10 Pa of the vapour in 100 Pa of N2. In ωB97M-V at 300 °C the fastest is (CH3)3CNH2 → CH3C(CH3)NH2 + CH3, which has only a ceiling. It's for single molecules, with no oligomer counted.", "fastest_of_them_at_300_°C": "the same in every method", "log10_of_the_ceiling_on_the_forward_rate_per_s": {"100 °C": {"ωB97M-V": -26.8, "PBE0-D3(BJ)": -25.5, "r²SCAN-D4": -22.7, "ωB97M(2)": -27.5, "CCSD(T)": -27.6}, "200 °C": {"ωB97M-V": -18.0, "PBE0-D3(BJ)": -16.1, "r²SCAN-D4": -13.7, "ωB97M(2)": -18.6, "CCSD(T)": -18.3}, "300 °C": {"ωB97M-V": -11.6, "PBE0-D3(BJ)": -9.9, "r²SCAN-D4": -7.9, "ωB97M(2)": -12.3, "CCSD(T)": -11.8}, "400 °C": {"ωB97M-V": -7.0, "PBE0-D3(BJ)": -5.6, "r²SCAN-D4": -3.9, "ωB97M(2)": -7.6, "CCSD(T)": -7.1}}, "spread_across_methods_in_powers_of_ten": {"100 °C": 4.9, "200 °C": 4.9, "300 °C": 4.3, "400 °C": 3.7}, "°C_at_which_the_ceiling_on_the_forward_rate_reaches_0.01_per_s": {"ωB97M-V": 555, "PBE0-D3(BJ)": 510, "r²SCAN-D4": 460, "ωB97M(2)": 575, "CCSD(T)": 560}, "°C_at_which_(CH3)3CNH2 → CH3C(CH3)NH2 + CH3_alone_would_split_1%_of_10_Pa_of_its_reactant_at_equilibrium": {"ωB97M-V": 745, "PBE0-D3(BJ)": 690, "r²SCAN-D4": 625, "ωB97M(2)": 765, "CCSD(T)": 750}}, "species": [{"species": "(CH3)3CNH2", "spin_in_ωB97M-V": "singlet", "in_PBE0-D3(BJ)": {"bond_lengths_Å": {"C–H": [1.09], "C–C": [1.52, 1.53], "C–N": [1.46], "N–H": [1.01]}, "dipole_moment_D": 1.19, "highest_filled_level_eV": -6.87, "orbital_gap_eV": 6.62, "zero_point_energy_kJ_per_mol": 390.1, "entropy_at_298_K_J_per_mol_K": 324, "atoms_Å": "C 0.000 0.000 0.000; H 0.139 -0.225 -1.061; H -0.137 -0.943 0.531; H 0.911 0.479 0.362; C -1.208 0.903 0.207; C -1.000 2.223 -0.538; H -1.865 2.878 -0.409; H -0.117 2.754 -0.175; H -0.868 2.044 -1.609; C -1.405 1.177 1.691; H -2.284 1.806 1.857; H -0.540 1.696 2.110; H -1.550 0.241 2.233; N -2.387 0.175 -0.266; H -2.302 -0.023 -1.256; H -3.218 0.744 -0.154"}}, {"species": "CH3", "spin_in_ωB97M-V": "doublet", "in_PBE0-D3(BJ)": {"bond_lengths_Å": {"C–H": [1.08]}, "atoms_Å": "C 0.000 0.000 0.000; H 0.208 0.568 0.894; H -0.318 -1.029 0.076; H 0.110 0.460 -0.970"}}, {"species": "CH3C(CH3)NH2", "spin_in_ωB97M-V": "doublet", "in_PBE0-D3(BJ)": {"bond_lengths_Å": {"C–H": [1.09, 1.1], "C–C": [1.49], "C–N": [1.4], "N–H": [1.01]}, "atoms_Å": "C 0.000 0.000 0.000; H 0.228 0.937 0.535; H -0.418 0.273 -0.970; H -0.784 -0.508 0.570; C 1.202 -0.856 -0.163; C 2.245 -0.470 -1.147; H 1.795 -0.190 -2.101; H 2.946 -1.288 -1.336; H 2.843 0.390 -0.801; N 1.671 -1.463 1.004; H 2.404 -2.141 0.859; H 0.950 -1.836 1.602"}}, {"species": "CH3C(CH3)CH3", "spin_in_ωB97M-V": "doublet", "in_PBE0-D3(BJ)": {"bond_lengths_Å": {"C–H": [1.09, 1.1], "C–C": [1.49]}, "atoms_Å": "C 0.000 0.000 0.000; H -0.003 -0.245 1.065; H 0.578 0.934 -0.104; H 0.562 -0.774 -0.530; C -1.377 0.144 -0.535; C -2.396 0.835 0.294; H -2.284 1.932 0.247; H -3.411 0.612 -0.042; H -2.314 0.560 1.349; C -1.582 0.074 -2.004; H -1.312 1.023 -2.499; H -0.964 -0.702 -2.463; H -2.626 -0.122 -2.259"}}, {"species": "NH2", "spin_in_ωB97M-V": "doublet", "in_PBE0-D3(BJ)": {"bond_lengths_Å": {"N–H": [1.03]}, "atoms_Å": "N 0.000 0.000 0.000; H 0.646 0.150 -0.782; H -0.129 -1.017 0.002"}}, {"species": "CH3C(CH2)CH3", "spin_in_ωB97M-V": "singlet", "in_PBE0-D3(BJ)": {"bond_lengths_Å": {"C–H": [1.08, 1.09], "C–C": [1.33, 1.5]}, "atoms_Å": "C 0.000 0.000 0.000; H -0.482 0.463 -0.853; H 0.556 0.648 0.667; C -0.087 -1.308 0.218; C 0.572 -1.965 1.389; H 1.279 -2.731 1.056; H -0.168 -2.475 2.014; H 1.108 -1.246 2.008; C -0.849 -2.218 -0.691; H -1.301 -1.676 -1.521; H -1.642 -2.738 -0.144; H -0.194 -2.993 -1.101"}}, {"species": "NH3", "spin_in_ωB97M-V": "singlet", "in_PBE0-D3(BJ)": {"bond_lengths_Å": {"N–H": [1.01]}, "atoms_Å": "N 0.000 0.000 0.000; H 0.596 0.216 -0.789; H -0.093 -1.007 0.032; H -0.916 0.374 -0.212"}}], "relaxed_again_in_plane_waves": {"method": "From the same search, relaxed in rev-vdW-DF2 with the spin held, and with vibrations by finite differences. Its entropy is harmonic, at 1 bar, with softer modes raised to 50 cm⁻¹.", "species": [{"species": "(CH3)3CNH2", "in_rev-vdW-DF2": {"spin": "singlet", "entropy_at_298_K_J_per_mol_K": 326, "wavenumbers_cm⁻¹_(imaginary_as_negative)": "208 261 266 283 329 340 410 437 439 732 831 888 908 928 929 980 1021 1094 1197 1229 1307 1345 1350 1375 1425 1429 1436 1447 1456 1464 1599 2926 2936 2942 2993 2997 3003 3005 3021 3026 3355 3435"}}]}, "run_times": ["search over shapes, conformers and spins, with the learned potential OrbMol-v2, 7 runs (3 to 16 atoms): 10 to 32 s each on 4 vCPUs (AMD EPYC, Intel Xeon).", "rev-vdW-DF2 relaxations and vibrations in plane waves, in the DFT code (16 atoms): 737 s on 8 vCPUs (AMD EPYC).", "single points in four functionals in plane waves, in the DFT code, 9 runs (3 to 16 atoms): 43 to 91 s each on 8 vCPUs (AMD EPYC).", "PBE0-D3(BJ) relaxations and vibrations, in the DFT code, 7 runs (3 to 16 atoms): 8 to 37 s each on 4 vCPUs (AMD EPYC).", "single points in four functionals, with PBE0's charges and bond orders, in the DFT code, 8 runs (3 to 16 atoms): 8 to 58 s each on 4 vCPUs (AMD EPYC).", "survey of the ways to fall apart, with the learned potential OrbMol-v2 (16 atoms): 38 s on 4 vCPUs (AMD EPYC).", "CCSD(T) in a triple-zeta basis, and MP2 in a quadruple-zeta one, in the DFT code, 2 runs (16 atoms): 30 to 31 s each on 16 vCPUs (AMD EPYC).", "CCSD(T) in a triple-zeta basis, and MP2 in a quadruple-zeta one, in the DFT code, 3 runs (3 to 4 atoms): 4 to 5 s each on 4 vCPUs (AMD EPYC).", "CCSD(T) in a triple-zeta basis, and MP2 in a quadruple-zeta one, in the DFT code, 3 runs (12 to 13 atoms): 16 to 82 s each on 8 vCPUs (AMD EPYC).", "search for a saddle point, with the learned potential OrbMol-v2 (16 atoms): 134 s on 4 vCPUs (AMD EPYC).", "PBE0-D3(BJ) saddle search and vibrations, in the DFT code (16 atoms): 43 s on 4 vCPUs (AMD EPYC)."]}